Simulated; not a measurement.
{"conductor": "Mo (bcc)", "grain_boundary": "asymmetric 33.6° boundary (-2 -13 5)/(-3 -3 2) (Σ33)", "guest": "O", "series": ["One O atom in each repeat of the asymmetric 33.6° boundary (-2 -13 5)/(-3 -3 2) (Σ33) of Mo (bcc)"], "method_of_the_energies": "Plane-wave PAW DFT in our DFT code, at 0 K, without vibrations or spin–orbit coupling. The periodic cell has 282 atoms, and two boundaries about 16 Å apart, which an inversion makes alike. r²SCAN relaxed its atoms (to 0.015 eV/Å, on a coarser mesh, and without the program's test for saddles) and its third vector. The energies are single points on a mesh of 16 k-points in the whole zone, in a single layer along the normal, with a Gaussian smearing of 0.15 eV extrapolated to none, and with the search for lower electronic states on. Those in PBEsol and RPBE are on r²SCAN's structures, scaled evenly to each method's own bulk volume. The plane waves fade out smoothly around 540 eV in r²SCAN, 510 eV in PBEsol and 510 eV in RPBE. The segregation energy is the cost of moving the guest to the boundary from the perfect crystal, so a negative one favours the boundary. In the perfect crystal the guest has the lowest of 3 forms that r²SCAN relaxed, in holes that a learned potential proposed or in an atom's place. That cell is fixed, and has 144 sites and 64 k-points. Any of the host's atoms that are gained or lost count at the bulk's energy. The clean boundary has the same cutoffs and k-points.", "method_of_the_resistance": "Landauer transmission at zero bias between two semi-infinite perfect crystals, from plane-wave PAW DFT in our DFT code, in r²SCAN, PBEsol and LAK (the meta-GGA of Lebeda, Aschebrock and Kümmel), all on one structure. The junction's potential comes from a slab of 407 atoms, with about 15 Å or more of each crystal, k-points that span 38 Å or more, a Gaussian smearing of 0.1 eV and no search for lower electronic states. Each crystal's potential comes from a bulk run of its own. The plane waves fade out smoothly around 540 eV in r²SCAN, 510 eV in PBEsol and 570 eV in LAK. The conductance per area, G, is averaged over the electrons' energies at 300 K, with the atoms at rest, and is summed over 42 inequivalent k-points in r²SCAN, on a fixed mesh of 10×8. With G₁ and G₂ the perfect crystals' ballistic conductances, the specific resistance is 1/G − (1/G₁ + 1/G₂)/2, a formula that takes the arriving electrons' directions to be randomised. 1 fΩ m² is 10⁻¹⁵ Ω m². The junction is one boundary of the periodic cell, cut midway to the next on each side, and not relaxed again. The program's second, refined self-consistent run was left out.", "structure_found_by": "The clean boundary is the lowest that r²SCAN relaxed after a search on learned potentials. The learned potential PET-MAD relaxed one O atom in each of 231 of the boundary's holes, which gave 90 unlike sites that lie within 4 Å of its plane and beside a disturbed atom. This series takes that potential's three lowest, and others spread evenly over its ranks. This one was number 76 from the lowest, and r²SCAN relaxed it, with no annealing. The guests repeat with the cell.", "tests": "For three lone O and C atoms at such boundaries in Ru and Cu, finer meshes at the boundary changed the segregation energy by at most 0.025 eV (2.5%). A finer sum over k-points, with 15 Å of each crystal in place of 11, changed the added resistance by at most 3% of itself. Thicker grains weren't tested with a guest. Without one, grains about 1.7 times as thick changed the resistance by 7% in MoSi2, by 4% in Cu and by under 2% in seven other conductors. On 15 ordered grain boundaries in 11 conductors, 25 Å of each crystal in the slab changed the resistance by at most 0.5%. As a second code, SIESTA with TBtrans repeated 21 of our smaller general boundaries and faults in PBEsol, on the same structures and by the same formula. Of those, 9 had guests, and all were drawn at random. Our DFT code's whole resistance differed from SIESTA's by a median 0.9%, and by at most 19%.", "lab_check": "We found no usable measurement of what a known amount of an impurity adds to a boundary's resistance. On elemental metals' clean boundaries this method missed its lab check, as in earlier studies, since real polycrystals resisted up to several times as much. These energies haven't been compared with measurements.", "geometry": {"chosen": "At random, from the boundaries with unlike planes on the two sides that fit a small periodic cell, are turned by over 15° and lie over 10° from a symmetric one, leaving out those near Σ3 to Σ11. It stands for a general boundary, but isn't a draw from a real film's.", "lower grain": {"plane": "(-2 -13 5)", "along_x": "[-1 -1 -3]"}, "upper grain": {"plane": "(-3 -3 2)", "along_x": "[-1 -1 -3]"}, "disorientation_deg": 33.6, "that_smallest_equivalent_rotation's_axis_from_the_boundary's_normal_deg": 90, "sigma": 33, "largest_strain_of_either_grain_in_the_plane_percent": 0.0, "r²SCAN_lattice_constants_A": [3.151, 3.151, 3.151]}, "guests_per_nm2": 0.72, "segregation_energy_eV": {"r²SCAN": -0.47, "PBEsol": -0.47, "RPBE": -0.51}, "resistance": {"r²SCAN": {"specific_resistance_fOhm_m2": 0.927, "conductance_per_fOhm_m2": 0.5713, "perfect_crystal's_ballistic_conductance_per_fOhm_m2": {"lower grain": 1.22, "upper grain": 1.21}, "percent_of_channels_reflected": {"lower grain": 53.3, "upper grain": 52.6}, "percent_that_must_reflect_for_want_of_a_channel_at_the_same_wavevector_of_this_cell": {"lower grain": 6.0, "upper grain": 4.0}, "change_in_the_resistance_on_every_other_k_point_percent": 2.3}, "PBEsol": {"specific_resistance_fOhm_m2": 0.89, "conductance_per_fOhm_m2": 0.5929, "perfect_crystal's_ballistic_conductance_per_fOhm_m2": {"lower grain": 1.27, "upper grain": 1.24}, "percent_of_channels_reflected": {"lower grain": 53.1, "upper grain": 52.3}, "percent_that_must_reflect_for_want_of_a_channel_at_the_same_wavevector_of_this_cell": {"lower grain": 5.0, "upper grain": 4.0}, "change_in_the_resistance_on_every_other_k_point_percent": 2.3}, "LAK": {"specific_resistance_fOhm_m2": 0.985, "conductance_per_fOhm_m2": 0.5443, "perfect_crystal's_ballistic_conductance_per_fOhm_m2": {"lower grain": 1.18, "upper grain": 1.17}, "percent_of_channels_reflected": {"lower grain": 53.8, "upper grain": 53.3}, "percent_that_must_reflect_for_want_of_a_channel_at_the_same_wavevector_of_this_cell": {"lower grain": 6.0, "upper grain": 5.0}, "change_in_the_resistance_on_every_other_k_point_percent": 1.7}}, "its_range_across_methods_as_percent_of_their_mean": 10.2, "resistivity_that_one_such_boundary_across_a_line_every_10_nm_would_add_uOhm_cm": {"r²SCAN": 9.27, "PBEsol": 8.9, "LAK": 9.85}, "the_clean_boundary": {"r²SCAN_energy_J_m2": 2.08, "specific_resistance_fOhm_m2": {"r²SCAN": 0.838, "PBEsol": 0.813, "LAK": 0.886}}, "added_resistance": {"fOhm_m2": {"r²SCAN": 0.088, "PBEsol": 0.077, "LAK": 0.098}, "as_percent_of_the_clean": {"r²SCAN": 10.6, "PBEsol": 9.4, "LAK": 11.1}, "agreement": "Every method has the resistance rise.", "fOhm_m2_on_every_other_k_point": {"r²SCAN": 0.098, "PBEsol": 0.087, "LAK": 0.106}}, "the_boundary": {"about": "In r²SCAN, against the perfect crystal with as many atoms. An atom is disturbed if its dozen or so nearest neighbours lie, as a root mean square, over 0.27 Å from their places on either side. Those counts, the distances and the holes are of the host's atoms alone. A guest's neighbours reach to 1.25 times its shortest bond to another element, allowing for the atoms' sizes.", "guests": [{"height_over_the_boundary's_plane_A": -3.1, "neighbours_A": [["Mo", 1.92], ["Mo", 1.92], ["Mo", 2.07], ["Mo", 2.23], ["Mo", 2.28]], "Voronoi_volume_A3": 10.9, "Bader_charge_e": -1.25}], "the_guest_in_the_bulk": {"sort": "an added atom", "neighbours_A": [["Mo", 1.94], ["Mo", 1.94], ["Mo", 2.12], ["Mo", 2.2], ["Mo", 2.28], ["Mo", 2.42]], "Voronoi_volume_A3": 9.8, "Bader_charge_e": -1.28}, "farthest_that_a_host_atom_moved_A": 0.7, "with_the_guests": {"repeat's_area_A2": 139.7, "excess_volume_A3_per_A2": 0.28, "disturbed_atoms_per_nm2": 32.9, "thickness_of_their_layer_A": 6.5, "change_in_pairs_within_3.8_A_per_nm2": {"Mo–Mo": -11.5}, "shortest_distances_A": {"Mo–Mo": {"here": 2.49, "in_the_bulk": 2.73}}, "roomiest_hole's_distance_to_its_atoms_A": {"here": 2.14, "in_the_bulk": 1.76}}, "clean": {"repeat's_area_A2": 139.7, "excess_volume_A3_per_A2": 0.24, "disturbed_atoms_per_nm2": 31.5, "thickness_of_their_layer_A": 5.3, "change_in_pairs_within_3.8_A_per_nm2": {"Mo–Mo": -8.6}, "shortest_distances_A": {"Mo–Mo": {"here": 2.5, "in_the_bulk": 2.73}}, "roomiest_hole's_distance_to_its_atoms_A": {"here": 2.09, "in_the_bulk": 1.76}}}, "structure": {"repeat_in_the_plane_A": [[10.4499, 0.0, 0.0], [0.0, 13.3676, 0.0]], "lower_crystal": {"fills_the_heights_below_A": 0.0, "vectors_A": [[-5.225, 0.0, 0.0], [0.0, -13.3676, 0.0], [0.475, 5.1985, 0.2239]], "atoms_A": [["Mo", 7.6, 4.085, -0.112]]}, "atoms_between_A": [["Mo", 2.842, 9.291, 0.096], ["Mo", 8.07, 9.284, 0.1], ["Mo", 8.56, 1.105, 0.343], ["Mo", 3.33, 1.118, 0.349], ["Mo", 9.022, 6.309, 0.565], ["Mo", 3.801, 6.316, 0.566], ["Mo", 4.263, 11.518, 0.77], ["Mo", 9.492, 11.51, 0.776], ["Mo", 4.756, 3.339, 1.019], ["Mo", 9.978, 3.337, 1.023], ["Mo", 5.222, 8.546, 1.211], ["Mo", -0.005, 8.544, 1.22], ["Mo", 5.705, 0.368, 1.459], ["Mo", 0.479, 0.372, 1.463], ["Mo", 6.186, 5.563, 1.679], ["Mo", 0.947, 5.567, 1.68], ["Mo", 6.646, 10.768, 1.907], ["Mo", 1.414, 10.775, 1.907], ["Mo", 1.908, 2.603, 2.142], ["Mo", 7.135, 2.594, 2.148], ["Mo", 2.363, 7.806, 2.335], ["Mo", 7.595, 7.794, 2.337], ["Mo", 2.85, 13.0, 2.58], ["Mo", 8.08, 12.995, 2.579], ["Mo", 3.322, 4.83, 2.784], ["Mo", 8.56, 4.818, 2.809], ["Mo", 3.783, 10.033, 3.003], ["Mo", 9.01, 10.023, 3.009], ["Mo", 4.285, 1.829, 3.27], ["Mo", 9.51, 1.852, 3.276], ["Mo", 4.736, 7.076, 3.458], ["Mo", 9.956, 7.041, 3.466], ["Mo", 5.219, 12.232, 3.685], ["Mo", -0.012, 12.245, 3.689], ["Mo", 5.747, 4.078, 3.906], ["Mo", 0.495, 4.071, 3.945], ["Mo", 0.926, 9.285, 4.125], ["Mo", 6.164, 9.275, 4.13], ["Mo", 6.664, 1.085, 4.376], ["Mo", 1.434, 1.131, 4.379], ["Mo", 1.856, 6.318, 4.563], ["Mo", 7.128, 6.297, 4.573], ["Mo", 2.343, 11.529, 4.833], ["Mo", 7.595, 11.487, 4.836], ["Mo", 2.882, 3.367, 5.046], ["Mo", 8.132, 3.325, 5.079], ["Mo", 3.278, 8.626, 5.232], ["Mo", 8.537, 8.523, 5.243], ["Mo", 9.052, 0.342, 5.508], ["Mo", 3.796, 0.312, 5.51], ["Mo", 4.155, 5.836, 5.632], ["Mo", 9.5, 5.519, 5.704], ["O", 4.913, 4.075, 5.802], ["Mo", 4.685, 10.718, 5.911], ["Mo", 9.91, 10.725, 5.914], ["Mo", 0.046, 2.625, 6.212], ["Mo", 5.278, 2.267, 6.344], ["Mo", 0.445, 7.81, 6.36], ["Mo", 5.682, 7.82, 6.381], ["Mo", 6.185, 12.859, 6.566], ["Mo", 0.934, 12.976, 6.571], ["Mo", 1.485, 4.766, 6.917], ["Mo", 6.702, 4.741, 6.95], ["Mo", 1.847, 9.968, 7.035], ["Mo", 7.112, 9.911, 7.047], ["Mo", 2.442, 1.979, 7.244], ["Mo", 7.709, 1.895, 7.247], ["Mo", 8.069, 7.035, 7.378], ["Mo", 2.804, 7.123, 7.387], ["Mo", 8.436, 12.359, 7.81], ["Mo", 3.21, 12.353, 7.814], ["Mo", 9.092, 4.023, 8.215], ["Mo", 9.422, 9.073, 8.276], ["Mo", 4.189, 9.099, 8.277], ["Mo", 10.345, 1.046, 8.397], ["Mo", 0.07, 6.261, 8.444], ["Mo", 5.268, 6.226, 8.458], ["Mo", 5.169, 0.927, 8.475], ["Mo", 0.23, 11.37, 8.624], ["Mo", 5.477, 11.347, 8.63], ["Mo", 4.058, 3.824, 8.852], ["Mo", 7.828, 6.024, 9.656], ["Mo", 2.61, 5.998, 9.663], ["Mo", 2.663, 1.618, 9.702], ["Mo", 7.908, 1.596, 9.726], ["Mo", 2.714, 10.622, 9.751], ["Mo", 7.954, 10.615, 9.753], ["Mo", 1.171, 3.79, 10.011], ["Mo", 6.557, 8.368, 10.018], ["Mo", 1.338, 8.369, 10.031], ["Mo", 6.466, 3.784, 10.088], ["Mo", 1.395, 12.834, 10.381], ["Mo", 6.638, 12.809, 10.419], ["Mo", 10.261, 6.05, 10.95], ["Mo", 10.312, 1.658, 10.971], ["Mo", 5.045, 6.074, 10.972], ["Mo", 5.1, 1.658, 11.011], ["Mo", 10.338, 10.484, 11.029], ["Mo", 5.112, 10.48, 11.03], ["Mo", 3.664, 8.275, 11.51], ["Mo", 8.885, 8.274, 11.514], ["Mo", 3.639, 3.838, 11.539], ["Mo", 8.863, 3.831, 11.542], ["Mo", 3.74, 12.778, 11.564], ["Mo", 8.966, 12.77, 11.583], ["Mo", 2.198, 6.07, 12.241], ["Mo", 7.425, 6.075, 12.244], ["Mo", 2.239, 1.649, 12.296], ["Mo", 7.471, 1.645, 12.317], ["Mo", 2.256, 10.523, 12.328], ["Mo", 7.485, 10.511, 12.332], ["Mo", 0.818, 8.283, 12.891], ["Mo", 6.042, 8.288, 12.899], ["Mo", 0.807, 3.854, 12.902], ["Mo", 6.038, 3.86, 12.912], ["Mo", 0.836, 12.763, 12.972], ["Mo", 6.061, 12.76, 12.987], ["Mo", 9.818, 6.068, 13.585], ["Mo", 4.588, 6.064, 13.59], ["Mo", 9.837, 1.632, 13.618], ["Mo", 4.605, 1.634, 13.625], ["Mo", 4.618, 10.518, 13.63], ["Mo", 9.846, 10.514, 13.633], ["Mo", 3.187, 8.288, 14.247], ["Mo", 8.418, 8.285, 14.25], ["Mo", 8.413, 3.856, 14.265], ["Mo", 3.186, 3.852, 14.265], ["Mo", 3.206, 12.768, 14.285], ["Mo", 8.435, 12.76, 14.289], ["Mo", 6.977, 6.073, 14.929], ["Mo", 1.748, 6.072, 14.93], ["Mo", 1.77, 10.52, 14.957], ["Mo", 6.994, 10.52, 14.96], ["Mo", 6.991, 1.623, 14.966], ["Mo", 1.764, 1.622, 14.967], ["Mo", 0.335, 3.848, 15.605], ["Mo", 5.562, 8.298, 15.606], ["Mo", 0.34, 8.295, 15.608], ["Mo", 5.565, 3.844, 15.614], ["Mo", 5.58, 12.754, 15.638], ["Mo", 0.355, 12.752, 15.639]], "upper_crystal": {"fills_the_heights_above_A": 15.958, "vectors_A": [[0.0, -4.4559, 0.0], [5.225, 0.0, 0.0], [-1.425, 2.2279, 0.6717]], "atoms_A": [["Mo", 10.789, 12.756, 15.622]]}}, "run_times": ["relaxations of the guest in the boundary's holes, on the learned potential PET-MAD (282 atoms): 1,142 s on 32 vCPUs (AMD EPYC).", "r²SCAN relaxation of the boundary with its guest, in our DFT code (282 atoms): 26 s on one H200.", "r²SCAN single points of the grains' perfect crystals, in our DFT code, 2 runs (1 atoms): 9 to 13 s each on one H200.", "r²SCAN relaxation of the clean boundary, in our DFT code (280 atoms): 13 s on one H200.", "relaxations of the guest in the perfect crystal's holes, on the learned potential PET-MAD (145 atoms): 72 s on 32 vCPUs (AMD EPYC).", "r²SCAN relaxation of the guest in the perfect crystal, in our DFT code, 3 runs (144 to 145 atoms): 22 to 33 s each on one H200.", "r²SCAN single point of the perfect supercell, in our DFT code, 2 runs (144 atoms): 8 to 79 s each on one H200.", "r²SCAN single point of the guest in the perfect crystal, in our DFT code (145 atoms): 90 s on one H200.", "PBEsol relaxation of the bulk, in our DFT code (1 atoms): 7 s on 16 vCPUs (AMD EPYC).", "PBEsol single point of the guest in the perfect crystal, in our DFT code (145 atoms): 57 s on one H200.", "PBEsol single point of the perfect supercell, in our DFT code (144 atoms): 38 s on one H200.", "RPBE relaxation of the bulk, in our DFT code (1 atoms): 9 s on 16 vCPUs (AMD EPYC).", "RPBE single point of the guest in the perfect crystal, in our DFT code (145 atoms): 58 s on one H200.", "RPBE single point of the perfect supercell, in our DFT code (144 atoms): 38 s on one H200.", "r²SCAN single point of the bicrystal with its guests, in our DFT code (282 atoms): 162 s on one H200.", "PBEsol single point of the bicrystal with its guests, in our DFT code (282 atoms): 99 s on one H200.", "PBEsol single points of the grains' perfect crystals, in our DFT code (1 atoms): 11 s on one H200.", "RPBE single point of the bicrystal with its guests, in our DFT code (282 atoms): 90 s on one H200.", "RPBE single points of the grains' perfect crystals, in our DFT code (1 atoms): 14 s on one H200.", "r²SCAN single point of the bicrystal, in our DFT code (280 atoms): 155 s on one H200.", "PBEsol single point of the bicrystal, in our DFT code (280 atoms): 84 s on one H200.", "RPBE single point of the bicrystal, in our DFT code (280 atoms): 87 s on one H200.", "r²SCAN transmission in our DFT code, 2 runs (406 to 407 atoms): 482 to 495 s each on one H200.", "PBEsol transmission in our DFT code, 2 runs (406 to 407 atoms): 444 to 462 s each on one H200.", "LAK transmission in our DFT code, 2 runs (406 to 407 atoms): 519 to 528 s each on one H200.", "r²SCAN relaxation of the boundary with its guests taken out again, in our DFT code (280 atoms): 26 s on one H200."]}